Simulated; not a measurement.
{"formula": "RhBi2", "space_group": "P-1", "property": "plasma frequency and Fermi velocity", "method": {"name": "r²SCAN+rVV10", "program": "The DFT code and BoltzTraP2 26.3.1", "known_error": "In our tests on 28 metals, its plasma frequencies missed the measured ones by 13% in the median and were mostly too high, most of all in the magnets Fe and FeSn, at 1.7 and 2.6 times the measured."}, "notes": ["BoltzTraP2 interpolated the bands from 8192 irreducible k-points. The sums over the Fermi surface are at 300 K, without spin–orbit coupling. The plasma frequency is Drude's, unscreened. All electrons are taken to have one mean free path λ, which isn't calculated. Correlations that make electrons heavier are left out.", "The remaining notes are on the crystal's structure and ground state.", "A real form can lie above another if it is made at high pressure or temperature. DFT can also misrank two forms, as r²SCAN puts rutile above anatase, and hcp Co above bcc."], "structure": {"cell": {"a": 6.799, "b": 7.055, "c": 7.086, "alpha": 104.74, "beta": 100.06, "gamma": 105.83}, "sites": [["Rh", "2i", 0.0423, 0.0385, 0.2149], ["Rh", "2i", 0.0436, 0.5959, 0.2177], ["Bi", "2i", 0.2186, 0.4349, 0.5116], ["Bi", "2i", 0.2378, 0.951, 0.5329], ["Bi", "2i", 0.2475, 0.8103, 0.9894], ["Bi", "2i", 0.2615, 0.3328, 0.0461]], "relaxed_in": "r²SCAN+rVV10", "starting_structure": "a measured one from the Crystallography Open Database"}, "values": {"plasma_frequency_eV": 1.93, "rms_fermi_velocity_1e5_m_per_s": 4.43, "resistivity_times_mean_free_path_1e-16_ohm_m2": 65.4, "lowest_plasma_frequency_eV": 1.49, "highest_plasma_frequency_eV": 2.36, "resistivity_times_mean_free_path_along_best_axis_1e-16_ohm_m2": 51.2, "resistivity_times_mean_free_path_along_worst_axis_1e-16_ohm_m2": 86.8}, "ground_state": {"method": "r²SCAN+rVV10", "program": "dft", "energy_above_hull_meV_per_atom": 20, "magnetic_order": "none"}, "notes_on_the_results": {"notes": ["The plasma frequency is 2.36 eV at 17° from a, 1.84 at 5° from the normal to the ab plane and 1.49 at 5° from b, with a root mean square of 1.93. On their own k-mesh, these sums have 0.19 states per eV and atom at the Fermi level.", "The resistivity times λ is 51.2 × 10⁻¹⁶ Ω m² at 22° from a, 67.6 at 19° from the normal to the ab plane and 86.8 at 14° from b, with a harmonic mean of 65.4.", "The remaining notes are on the crystal's structure and ground state.", "The crystal lies 20 meV per atom above another structure of this formula, a measured one (COD 1540264) in space group P2_1/c."]}, "run_times": {"this_property": ["r²SCAN+rVV10 single point with band energies, 17 runs (12 atoms, 180 k-points): from 24 s (bands at 146 k-points) to 73 s (bands at 1,170 k-points) on 16 vCPUs (AMD EPYC), summing to 15 min.", "BoltzTraP2, band interpolation and Boltzmann transport, 4 runs (12 atoms, 5 bands): from 4 s (146 irreducible k-points) to 49 s (2,993 irreducible k-points) on 4 vCPUs (Intel Xeon), summing to 66 s.", "BoltzTraP2, band interpolation and Boltzmann transport (12 atoms, 5 bands, 8,192 irreducible k-points): 4.1 min on 32 vCPUs (AMD EPYC).", "Together these used 6.3 vCPU-hours."]}}